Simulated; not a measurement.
{"formula": "SrLaAl3O7", "space_group": "Cmm2", "property": "orbital make-up of the electronic states", "method": {"name": "r²SCAN, with Löwdin's projections of the states", "program": "our DFT code", "known_error": "In our tests on 61 crystals, our DFT code and VASP agreed within 0.05 eV on a centre and 1 point on a share nine times in ten, but another choice of orbitals often changes a share by 10 to 60% of itself, and typically moves a centre by 0.1 eV, or by 0.3 for an early metal's d and 0.7 for a metal's p."}, "notes": ["Our DFT code projects the states on free atoms' orbitals, made orthogonal by Löwdin's method, and our own script averages over energy, so counts and shares are approximate.", "A shell's centre is the mean energy of the middle 80% of its filled states, over all its element's atoms, and its marks are the means around their 10% and 90% points. Its count includes its share of the bonds, so a formally empty shell has one too.", "What a shell has below the lowest energy that is counted, as in the 2s bands of N, O and F, is left out, so its count can be short.", "Energies are from the valence-band top, and states are counted down to −12 eV. A shell may have gaps between its marks, so its centre is a mean and needn't be a level. Weight in a distant band can pull a mark far out, and the centre too.", "The shares of the highest filled and the lowest empty state are means over any states that are degenerate with them. Those within 0.3 eV can differ, since a flatter band nearby can outweigh that state.", "The empty d shell of Sr is projected on for the shares, and not for the counts.", "The d shells of Sr and La are wide enough to take in part of the neighbours' states, so their weight in the filled states can be too high.", "The f shell of La is empty in the free atom, so its count is mixed in from other states, and its weight in the filled states depends much on the projection.", "r²SCAN puts the empty f levels of La too low, so their share of the lowest empty states can be too high.", "The remaining notes are on the crystal's structure and ground state.", "The gap in r²SCAN is typically 20 to 30% too narrow, by our tests."], "caution": "Some of these results are doubtful; see the notes after them.", "structure": {"cell": {"a": 11.126, "b": 11.202, "c": 5.23}, "sites": [["Sr", "4d", 0.161, 0, 0], ["La", "4e", 0, 0.3363, 0.0176], ["Al", "4c", 0.25, 0.25, 0.5092], ["Al", "4d", 0.357, 0, 0.547], ["Al", "4e", 0, 0.1431, 0.4715], ["O", "2a", 0, 0, 0.3463], ["O", "2b", 0, 0.5, 0.6904], ["O", "4d", 0.3664, 0, 0.215], ["O", "4e", 0, 0.1496, 0.8021], ["O", "8f", 0.1238, 0.2134, 0.3189], ["O", "8f", 0.2082, 0.3742, 0.6951]], "relaxed_in": "r²SCAN", "starting_structure": "a calculated one from the Materials Project"}, "values": {"filled_shells": {"La 5d": {"electrons_per_atom": 1.1, "centre_eV": -2.0, "lower_mark_eV": -3.9, "upper_mark_eV": -0.7}, "La 4f": {"electrons_per_atom": 0.2, "centre_eV": -1.19, "lower_mark_eV": -3.1, "upper_mark_eV": -0.2}, "Al 3p": {"electrons_per_atom": 0.7, "centre_eV": -2.74, "lower_mark_eV": -4.0, "upper_mark_eV": -1.3}, "O 2p": {"electrons_per_atom": 5.2, "centre_eV": -1.7, "lower_mark_eV": -3.8, "upper_mark_eV": -0.3}}, "shares_within_0.3_eV_of_the_valence_band_top_percent": {"O 2p": 93, "Sr 4d": 1, "Al 3p": 1, "La 4f": 1, "La 5d": 1, "the rest": 3}, "shares_within_0.3_eV_of_the_conduction_band_bottom_percent": {"La 5d": 13, "O 2p": 8, "La 4f": 7, "Sr 4d": 3, "Al 3p": 2, "the rest": 66}, "shares_of_the_highest_filled_state_percent": {"O 2p": 97, "La 4f": 1, "the rest": 2}, "shares_of_the_lowest_empty_state_percent": {"La 5d": 9, "O 2p": 5, "Sr 4d": 4, "La 4f": 2, "Al 3p": 1, "the rest": 79}}, "ground_state": {"method": "r²SCAN", "program": "our DFT code", "energy_above_hull_meV_per_atom": 2, "magnetic_order": "none"}, "notes_on_the_results": {"notes": ["The rest of the states lies in shells that aren't named, such as most elements' outer s, or in no orbital, as between the atoms. At the conduction-band bottom it is so large that the named shells are a poor description. Most metals' empty p shells aren't projected on, so their neighbours' counts and shares take in part of that weight."]}, "run_times": {"this_property": ["Our DFT code, r²SCAN single point with density of states, 2 runs (24 atoms, 80 k-points, 539-point k-mesh for the density of states): 53 to 78 s each on 16 vCPUs (AMD EPYC).", "Of these, the runs added for the analysis of the shells (methods run: r²SCAN) used 14 vCPU-minutes.", "Of these, the runs added for the analysis of the band edges (methods run: r²SCAN) used 21 vCPU-minutes.", "A calculation may also rest on runs that weren't added for it."]}}